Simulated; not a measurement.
{"formula": "Ca2CuTaO6", "space_group": "P2_1/m", "property": "magnetic ground state among collinear orders", "method": {"name": "r²SCAN", "program": "dft", "known_error": "On oxides and halides that come out as metals without a U in our tests, it told rightly whether a magnet has a net moment or is an antiferromagnet in 25 of 44, and gave moments to 32 of 38 that have no magnetic order. Its competing phases and elements may have used any of our builds. Put on one zero, their energies agreed within 0.13 meV per atom in nine of ten, but about one magnetic run in fifty ended in another state."}, "notes": ["The values leave out spin–orbit coupling."], "caution": "Some of these results are doubtful; see the notes after them.", "values": {"magnetic_order": "none", "kind_of_order_is_decided_in_this_method": true, "net_moment_μB_per_formula_unit": 0.0}, "structure": {"cell": {"a": 5.526, "b": 7.495, "c": 5.807, "beta": 99.09}, "sites": [["Ca", "2e", 0.0077, 0.25, 0.5765], ["Ca", "2e", 0.5347, 0.25, 0.0559], ["Cu", "2a", 0, 0, 0], ["Ta", "2d", 0.5, 0, 0.5], ["O", "2e", 0.0997, 0.25, 0.979], ["O", "2e", 0.3965, 0.25, 0.4683], ["O", "4f", 0.2288, 0.5477, 0.6681], ["O", "4f", 0.2937, 0.5482, 0.1897]], "relaxed_in": "r²SCAN", "starting_structure": "a calculated one from the Alexandria database"}, "ground_state": {"method": "r²SCAN", "program": "dft", "energy_above_hull_meV_per_atom": 97}, "notes_on_the_results": {"notes": ["No lower state came from starting with parallel or opposed spins.", "The ground state's bands, in r²SCAN, touch or overlap only slightly, and that functional can close a real gap."]}}